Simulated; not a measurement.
{"material": "amorphous SiO₂/largely crystalline HfO₂ with an oxide layer of U", "family": "dipole layers between amorphous silica and largely crystalline hafnia", "design": {"dopant": "U", "codopant": null, "share": 50}, "added_cations_1e14_per_cm2": {"U": 7.26}, "method": "Learned potentials made this structure. NEP89 quenched the two films, and PET-MAD relaxed them, and then, with every mass set to 25 u, melted the middle of the stack at 5000 K, held it at 3200 K for 4.5 ps, cooled it to 1400 K in 9 ps and then to 100 K, and relaxed it. r²SCAN at 500 eV (PAW, Γ point, dipole correction) then relaxed it for up to 12 steps, towards 0.12 eV/Å. Atoms tagged 0 stayed where the potentials put them, and those tagged 2 moved as one body. The undoped stacks' and crystalline oxides' values were calculated beforehand in the DFT code, with the same PAW files. A threshold shift is the vacuum step of a blank, which is the same stack with a layer of HfO₂, less this stack's.", "check_against_measurements": "This method missed its check: for six elements, differences between mean shifts were 0.32 V off, where 0.25 was allowed and predicting no change gives 0.44. That supports a large change's direction, and not its size. The other quantities are unchecked. No measured shift was compared for U.", "limits": "There is no silicon channel, gate metal or fixed charge, and the layer was put at the interface by hand. The potentials have no explicit long-range electrostatics. PET-MAD's energies favour large dipoles more than r²SCAN's do, so it probably exaggerates differences between layers. The slab's free faces can set its gap. The melt's height is fixed by an assumed volume for each oxide, which the added thickness mostly repeats.", "note": "This is one small glass. Its step scatters from glass to glass by 0.6 to 1.2 V, depending on the layer, so only the mean of many is a prediction. A state's shares are as the DFT code divides it among the atoms, and another division would give other shares.", "zero_of_the_shifts": "The blank only adds HfO₂ to HfO₂, which should shift nothing, yet its vacuum step lies 0.26 ± 0.05 V from that of the stack with no layer, for an unknown cause. So the zero of these shifts is unsure by about that much, and those from the blank were mostly more negative than the measured ones.", "threshold_shift_of_all_cells_V": {"mean": -0.264, "standard_error": 0.067, "cells": 119, "mean_from_the_stack_with_no_layer": -0.005}, "r2SCAN": {"vacuum_step_hafnia_less_silica_eV": -1.76, "slab_gap_eV": 1.933, "highest_filled_state_shares": {"O": 0.95, "Si": 0.05, "Hf": 0.0, "U": 0.0}, "lowest_empty_state_shares": {"O": 0.08, "Si": 0.0, "Hf": 0.0, "U": 0.92}, "threshold_shift_V": 0.21, "largest_force_left_eV_per_angstrom": 0.863, "dopants": {"U": {"effective_coordination_number": 4.38, "oxygen_bond_angstrom": 1.986, "share_of_its_oxygens_on_Si": 0.14, "share_of_its_oxygens_on_Hf": 0.49}}, "Si_O_Si_bridges": 45, "oxygens_on_one_Si": 6, "O_O_bonds": 0}, "structure_from_the_learned_potentials": {"cell_angstrom": [10.5, 10.5, 31.0], "elements": "O O Si O O O O O O O Si O O O Si Si O O Si Si O O Si Si O O Si O Si Si O Si Si Si Si Si O Si Si O Si O Si O O O O O Si O O O O O O Si O O O O O O O Si O O Si O O O O O Hf O O Hf O O O O O Hf Hf Hf O Hf O O O O Hf O O O Hf O O Hf Hf O O O O O O O Hf O O O Hf Hf Hf O O O O O O O O Hf O O O Hf Hf Hf O Hf O Hf O O Hf O O O O Hf Hf Hf O O O U U O O O O O O O O O O O O O O U O U O U O U O U O O O O O U", "tags": "01011101001011010000100101111100011100000000010100001111011111011111100021121221221111222221221111221121121221112112212122112112122221121122122111111111111111111111111111111111", "positions_angstrom": [[8.918, 8.432, 8.618], [3.484, 0.027, 12.526], [9.775, 1.052, 7.384], [7.82, 10.196, 10.32], [9.902, 8.786, 10.988], [5.709, 0.875, 11.447], [4.837, 8.443, 8.216], [3.133, 2.016, 16.451], [6.283, 1.078, 8.831], [0.777, 1.049, 6.796], [6.685, 7.762, 12.485], [5.702, 6.305, 5.787], [1.141, 0.37, 11.207], [4.981, 6.514, 10.178], [7.134, 6.383, 6.659], [2.476, 9.953, 11.409], [3.78, 4.45, 5.532], [2.109, 9.531, 5.672], [1.842, 8.138, 6.513], [5.511, 2.351, 8.186], [7.634, 7.65, 13.797], [2.535, 3.349, 7.486], [4.111, 5.93, 6.183], [8.902, 3.396, 10.651], [6.579, 3.515, 7.963], [9.128, 3.1, 17.067], [0.543, 1.399, 10.125], [1.563, 7.968, 21.724], [0.32, 8.199, 12.168], [8.513, 8.747, 10.187], [4.159, 5.885, 7.807], [8.142, 3.76, 7.685], [2.794, 3.078, 9.055], [0.389, 8.772, 15.145], [2.53, 4.732, 11.547], [10.296, 5.106, 12.705], [8.94, 2.442, 7.084], [2.239, 0.499, 6.37], [9.228, 8.556, 7.027], [8.087, 7.658, 6.258], [5.133, 6.892, 8.65], [8.111, 5.044, 6.66], [3.501, 2.99, 6.221], [4.367, 2.756, 9.254], [4.866, 2.257, 6.711], [10.307, 2.614, 10.847], [2.849, 6.98, 5.864], [4.141, 4.33, 11.825], [3.508, 9.333, 8.545], [3.264, 0.193, 7.651], [6.653, 6.576, 8.202], [2.259, 8.384, 8.082], [7.515, 7.761, 11.057], [1.252, 4.352, 12.452], [1.411, 3.793, 18.077], [5.109, 0.063, 12.711], [0.204, 7.961, 6.57], [2.275, 4.283, 10.003], [7.692, 2.333, 10.792], [5.68, 6.471, 12.596], [2.932, 6.316, 11.726], [1.683, 7.792, 15.416], [8.663, 4.085, 9.196], [6.883, 0.994, 10.365], [3.399, 9.732, 10.084], [9.057, 4.52, 11.809], [4.532, 5.939, 11.618], [1.895, 1.811, 9.383], [0.753, 2.878, 15.433], [9.102, 10.183, 6.775], [2.8, 1.732, 5.439], [9.939, 0.973, 9.004], [10.32, 8.084, 25.134], [6.969, 1.953, 16.421], [6.971, 2.347, 19.331], [6.819, 2.836, 25.137], [8.578, 10.471, 21.932], [1.572, 4.13, 25.509], [3.32, 1.361, 23.747], [5.053, 7.934, 21.698], [10.318, 9.336, 23.551], [3.32, 2.835, 25.135], [5.075, 1.047, 19.994], [10.359, 9.087, 21.489], [8.631, 7.979, 21.512], [4.927, 6.432, 20.162], [8.57, 1.691, 25.561], [3.32, 6.612, 23.749], [6.821, 6.611, 23.749], [8.568, 9.38, 25.509], [8.57, 5.499, 24.036], [8.166, 4.731, 19.331], [10.32, 6.614, 23.745], [1.568, 1.689, 25.559], [5.738, 0.394, 16.066], [5.04, 10.453, 21.845], [1.586, 10.5, 21.926], [6.792, 3.927, 21.251], [3.32, 8.085, 25.136], [5.069, 1.689, 25.56], [5.812, 4.658, 19.536], [10.34, 10.455, 20.076], [10.319, 1.362, 23.748], [9.56, 8.056, 15.785], [1.609, 5.242, 21.927], [5.07, 6.939, 25.561], [3.377, 3.77, 21.439], [6.819, 9.335, 23.552], [10.319, 4.086, 23.554], [5.182, 2.632, 21.408], [8.624, 1.128, 20.23], [6.79, 8.982, 21.474], [6.821, 8.084, 25.136], [3.328, 7.689, 19.97], [1.823, 6.498, 18.117], [5.065, 4.13, 25.509], [8.566, 4.131, 25.511], [9.077, 1.289, 14.524], [6.82, 1.362, 23.749], [10.255, 2.429, 19.999], [8.572, 6.939, 25.561], [5.07, 0.249, 24.036], [3.976, 9.654, 16.012], [8.897, 0.623, 18.057], [3.319, 4.085, 23.551], [10.252, 3.867, 21.426], [1.476, 1.249, 20.247], [1.568, 0.25, 24.034], [5.063, 5.222, 21.889], [5.069, 5.5, 24.036], [5.069, 9.379, 25.509], [8.568, 0.25, 24.036], [6.819, 4.084, 23.553], [10.437, 7.79, 19.766], [3.334, 9.103, 21.461], [1.568, 9.38, 25.507], [4.451, 6.415, 17.969], [8.519, 5.253, 21.82], [3.32, 9.334, 23.552], [10.32, 2.835, 25.137], [1.627, 6.532, 20.247], [1.569, 5.5, 24.036], [1.568, 6.939, 25.561], [9.929, 5.074, 14.268], [5.738, 9.066, 12.598], [3.112, 7.19, 16.809], [7.61, 7.564, 15.929], [4.924, 0.693, 17.955], [0.047, 6.627, 12.241], [4.997, 3.732, 17.15], [8.383, 2.693, 21.562], [3.26, 0.01, 19.963], [9.971, 5.764, 17.084], [6.774, 7.307, 20.052], [5.439, 0.716, 14.137], [2.7, 5.123, 16.146], [7.383, 9.83, 16.051], [8.074, 7.476, 17.91], [5.749, 7.483, 15.92], [2.33, 8.951, 17.834], [1.63, 2.741, 21.632], [7.139, 3.695, 17.752], [6.83, 10.379, 20.016], [8.762, 6.6, 19.77], [10.472, 5.294, 20.002], [2.674, 0.229, 17.125], [1.854, 8.547, 11.843], [3.244, 3.858, 17.808], [3.188, 5.097, 19.927], [0.19, 4.41, 16.16], [3.36, 2.51, 19.616], [1.325, 1.126, 18.183], [7.305, 5.125, 16.545], [0.034, 8.927, 13.586], [0.593, 10.2, 15.879], [9.092, 0.978, 16.264]]}, "structure_after_r2SCAN": {"cell_angstrom": [10.5, 10.5, 31.0], "elements": "O O Si O O O O O O O Si O O O Si Si O O Si Si O O Si Si O O Si O Si Si O Si Si Si Si Si O Si Si O Si O Si O O O O O Si O O O O O O Si O O O O O O O Si O O Si O O O O O Hf O O Hf O O O O O Hf Hf Hf O Hf O O O O Hf O O O Hf O O Hf Hf O O O O O O O Hf O O O Hf Hf Hf O O O O O O O O Hf O O O Hf Hf Hf O Hf O Hf O O Hf O O O O Hf Hf Hf O O O U U O O O O O O O O O O O O O O U O U O U O U O U O O O O O U", "tags": "01011101001011010000100101111100011100000000010100001111011111011111100021121221221111222221221111221121121221112112212122112112122221121122122111111111111111111111111111111111", "positions_angstrom": [[8.918, 8.432, 8.618], [3.483, 0.043, 12.521], [9.775, 1.052, 7.384], [7.787, 10.177, 10.312], [9.887, 8.876, 11.009], [5.693, 0.866, 11.422], [4.837, 8.443, 8.216], [2.988, 2.154, 16.592], [6.283, 1.078, 8.831], [0.777, 1.049, 6.796], [6.672, 7.756, 12.467], [5.702, 6.305, 5.787], [1.146, 0.382, 11.22], [4.996, 6.523, 10.182], [7.134, 6.383, 6.659], [2.467, 9.955, 11.416], [3.78, 4.45, 5.532], [2.109, 9.531, 5.672], [1.842, 8.138, 6.513], [5.511, 2.351, 8.186], [7.544, 7.699, 13.864], [2.535, 3.349, 7.486], [4.111, 5.93, 6.183], [8.884, 3.37, 10.628], [6.579, 3.515, 7.963], [9.026, 2.919, 16.769], [0.539, 1.394, 10.126], [1.215, 7.834, 21.751], [0.3, 8.158, 12.116], [8.519, 8.756, 10.181], [4.159, 5.885, 7.807], [8.142, 3.76, 7.685], [2.794, 3.078, 9.055], [0.267, 8.709, 15.167], [2.543, 4.751, 11.504], [10.309, 5.135, 12.532], [8.94, 2.442, 7.084], [2.239, 0.499, 6.37], [9.228, 8.556, 7.027], [8.087, 7.658, 6.258], [5.133, 6.892, 8.65], [8.111, 5.044, 6.66], [3.501, 2.99, 6.221], [4.367, 2.756, 9.254], [4.866, 2.257, 6.711], [10.288, 2.6, 10.85], [2.849, 6.98, 5.864], [4.142, 4.325, 11.805], [3.508, 9.333, 8.545], [3.264, 0.193, 7.651], [6.653, 6.576, 8.202], [2.259, 8.384, 8.082], [7.55, 7.751, 11.084], [1.258, 4.358, 12.394], [1.143, 3.744, 17.969], [5.102, 0.037, 12.665], [0.204, 7.961, 6.57], [2.283, 4.313, 9.967], [7.679, 2.313, 10.793], [5.719, 6.427, 12.59], [2.958, 6.329, 11.731], [1.437, 7.619, 15.496], [8.663, 4.085, 9.196], [6.873, 0.983, 10.349], [3.379, 9.705, 10.093], [9.018, 4.488, 11.787], [4.552, 5.926, 11.609], [1.894, 1.82, 9.403], [0.697, 2.964, 15.127], [9.102, 10.183, 6.775], [2.8, 1.732, 5.439], [9.939, 0.973, 9.004], [10.017, 7.968, 25.212], [6.733, 1.932, 16.487], [6.972, 2.496, 19.35], [6.517, 2.72, 25.215], [8.248, 10.339, 21.971], [1.27, 4.013, 25.587], [3.017, 1.245, 23.825], [4.781, 7.839, 21.833], [10.015, 9.219, 23.629], [3.017, 2.719, 25.213], [4.695, 0.951, 19.992], [10.012, 8.919, 21.527], [8.25, 7.794, 21.584], [4.721, 6.444, 20.302], [8.267, 1.574, 25.639], [3.017, 6.496, 23.827], [6.518, 6.495, 23.827], [8.265, 9.263, 25.587], [8.267, 5.383, 24.114], [8.421, 4.921, 18.626], [10.018, 6.497, 23.823], [1.266, 1.572, 25.637], [5.522, 0.406, 16.023], [4.735, 10.367, 21.905], [1.272, 10.352, 21.991], [6.568, 3.797, 21.449], [3.017, 7.969, 25.214], [4.767, 1.573, 25.638], [6.345, 5.063, 19.855], [10.04, 10.321, 20.135], [10.016, 1.246, 23.826], [9.341, 8.531, 15.98], [1.39, 5.106, 21.962], [4.768, 6.823, 25.639], [3.063, 3.669, 21.521], [6.516, 9.218, 23.63], [10.016, 3.97, 23.632], [4.912, 2.575, 21.286], [8.36, 1.056, 20.259], [6.47, 9.022, 21.512], [6.518, 7.968, 25.214], [3.032, 7.556, 20.128], [1.651, 6.323, 18.187], [4.763, 4.013, 25.588], [8.264, 4.015, 25.589], [8.84, 0.984, 14.541], [6.517, 1.246, 23.827], [9.997, 2.334, 20.028], [8.269, 6.822, 25.639], [4.767, 0.132, 24.114], [3.653, 10.0, 15.718], [8.664, 0.531, 18.088], [3.017, 3.969, 23.629], [10.016, 3.694, 21.531], [1.187, 1.111, 20.314], [1.266, 0.133, 24.112], [4.771, 5.089, 21.954], [4.767, 5.383, 24.115], [4.766, 9.263, 25.587], [8.266, 0.134, 24.114], [6.517, 3.968, 23.631], [10.014, 7.59, 19.817], [3.005, 8.981, 21.55], [1.265, 9.263, 25.585], [4.295, 6.391, 18.122], [8.185, 5.108, 21.861], [3.017, 9.217, 23.63], [10.017, 2.719, 25.215], [1.278, 6.414, 20.246], [1.266, 5.383, 24.115], [1.266, 6.823, 25.639], [9.951, 5.278, 14.083], [5.677, 9.019, 12.534], [2.984, 7.062, 16.83], [7.428, 7.522, 15.945], [4.616, 0.569, 17.962], [0.073, 6.584, 11.864], [4.849, 3.71, 17.869], [8.153, 2.554, 21.701], [2.967, -0.128, 20.046], [9.748, 5.865, 16.587], [6.396, 7.603, 19.97], [5.503, 0.665, 14.077], [2.678, 5.11, 16.164], [7.07, 9.755, 16.164], [7.738, 7.358, 17.843], [5.527, 7.487, 15.889], [2.504, 8.788, 17.746], [1.324, 2.584, 21.743], [7.108, 3.658, 17.667], [6.517, 10.484, 20.065], [8.254, 6.424, 19.91], [10.106, 5.185, 20.245], [2.459, 0.246, 17.036], [1.833, 8.579, 11.925], [2.99, 3.829, 17.955], [3.062, 4.973, 19.994], [0.072, 4.42, 15.92], [2.931, 2.384, 19.722], [1.11, 0.907, 18.208], [6.99, 4.965, 16.347], [-0.092, 8.632, 13.603], [0.674, 10.214, 15.734], [8.897, 0.761, 16.279]]}, "run_times": ["melt and quench of 2 cells with the learned potential PET-MAD, 64 runs (176 atoms): 2,322 to 5,152 s each on 4 vCPUs (AMD EPYC, Intel Xeon).", "r²SCAN relaxation, 127 runs (176 atoms): 468 to 9,899 s each on 16 vCPUs (AMD EPYC, Intel Xeon).", "HSE06 single point, 4 runs (176 atoms): 691 to 1,403 s each on 16 vCPUs (AMD EPYC, Intel Xeon)."]}